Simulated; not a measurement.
{"formula": "MgMnV2O6", "space_group": "Cm", "property": "magnetic ordering temperature, exchange couplings and magnons", "method": {"name": "r²SCAN+U (U = 1.7 eV on Mn and 1 eV on V) fit to collinear orders' energies, with a classical Monte Carlo", "program": "The DFT code and UppASD 6.0.2", "known_error": "On oxides and fluorides with a U it was mostly too low, and came within a quarter of the measured ordering temperature for 7 of 9 in our first test but only 1 of 11 in a second, where it gave 0.1 to 2 times the measured one, and it was far too high for a ferromagnetic iodide."}, "notes": ["These values belong to the calculated collinear order, which may well not be the real one, and another order would have others.", "The couplings are from the energies of collinear orders, with the relaxed crystal held. 24 runs were made, in cells of up to 20 atoms. The k-meshes have 36 to 72 points.", "The model leaves out anisotropy, which can hold a collinear order against a small gain.", "The Curie–Weiss temperature is much rougher than an ordering temperature, and can have the wrong sign where couplings compete.", "A coupling's neighbours are the number of such pairs that an atom of its first site has, on average.", "With a U the couplings and magnons may still be too strong. Classical spins order too low, which can hide that in the temperature.", "An element's sites are numbered as they come in the structure.", "The remaining notes are on the crystal's structure and ground state.", "In our tests on oxides, the gap in r²SCAN with a U missed measured ones by 0.5 eV on average, and was about as often too wide as too narrow.", "r²SCAN+U can choose the wrong magnetic order, or give one to a crystal that really has none."], "caution": "Some of these results are doubtful; see the notes after them.", "structure": {"cell": {"a": 10.878, "b": 3.762, "c": 7.448, "beta": 109.48}, "sites": [["Mg", "2a", 0, 0, 0], ["Mn", "2a", 0.3475, 0, 0.6882], ["V", "2a", 0.3521, 0, 0.1777], ["V", "2a", 0.9948, 0, 0.4987], ["O", "2a", 0.155, 0, 0.5675], ["O", "2a", 0.1912, 0, 0.0999], ["O", "2a", 0.4329, 0, 0.4532], ["O", "2a", 0.4302, 0, -0.0127], ["O", "2a", 0.9144, 0, 0.2217], ["O", "2a", 0.9314, 0, 0.7068]], "relaxed_in": "r²SCAN+U (U = 1.7 eV on Mn and 1 eV on V)", "starting_structure": "a calculated one from the Materials Project"}, "values": {"neel_temperature_K": 31, "mean_field_temperature_K": 177, "curie_weiss_temperature_K": -29, "model_keeps_the_order": false, "magnon_bandwidth_meV": null, "mean_spins_with_what_they_induce_μB": {"Mn": 5.0, "V1": 1.0, "V2": 1.0}, "chief_couplings": [{"pair": "V1–V2", "distance_Å": 3.03, "neighbours": 2, "spins": "half opposed", "J_meV": 5.1}, {"pair": "V1–V2", "distance_Å": 5.25, "neighbours": 1, "spins": "parallel", "J_meV": -0.12}, {"pair": "Mn–V2", "distance_Å": 3.1, "neighbours": 2, "spins": "half opposed", "J_meV": -1.6}, {"pair": "Mn–V2", "distance_Å": 3.62, "neighbours": 1, "spins": "parallel", "J_meV": 30.8}, {"pair": "Mn–V2", "distance_Å": 5.22, "neighbours": 2, "spins": "opposed", "J_meV": 0.04}, {"pair": "Mn–V1", "distance_Å": 3.63, "neighbours": 1, "spins": "parallel", "J_meV": 4.7}, {"pair": "Mn–V1", "distance_Å": 3.82, "neighbours": 1, "spins": "parallel", "J_meV": 3.7}, {"pair": "Mn–V1", "distance_Å": 5.23, "neighbours": 2, "spins": "opposed", "J_meV": -0.2}, {"pair": "Mn–V1", "distance_Å": 5.36, "neighbours": 2, "spins": "opposed", "J_meV": 0.19}, {"pair": "Mn–Mn", "distance_Å": 3.76, "neighbours": 2, "spins": "opposed", "J_meV": -11.6}, {"pair": "V1–V1", "distance_Å": 3.76, "neighbours": 2, "spins": "opposed", "J_meV": -0.6}, {"pair": "V1–V1", "distance_Å": 5.76, "neighbours": 4, "spins": "half opposed", "J_meV": 0.13}, {"pair": "V2–V2", "distance_Å": 3.76, "neighbours": 2, "spins": "opposed", "J_meV": -0.36}, {"pair": "V2–V2", "distance_Å": 5.76, "neighbours": 4, "spins": "half opposed", "J_meV": 0.15}]}, "ground_state": {"method": "r²SCAN+U", "program": "dft", "energy_above_hull_meV_per_atom": 36, "magnetic_order": "antiferromagnetic"}, "notes_on_the_results": {"notes": ["They are fitted to E = −Σ J e·e over pairs of unit vectors, so a positive J favours parallel spins. There are 16 couplings, out to 5.8 Å, which take in those of longer bonds. Of the couplings, 2 are too small to tell from none, and taken as none. The fit misses the energies by 0.02 meV per spin, where those energies span 39 meV per spin.", "All of one atom's couplings add up to: Mn +62.3, V1 +9.43, V2 +31.3 meV. In such a sum each counts as positive where it favours this order. In the model, parallel spins lie 5.8 meV per spin above this order, with the structure held.", "Cooled in UppASD, the model ends in a spiral or canted state, 0.17 meV per spin below this order. That gain is 1.0% of the cooled state's energy. In that state the V1–V2 pairs at 3.03 Å that are opposed in this order have a mean cosine of +0.21, and the V1–V2 pairs at 3.03 Å that are parallel in this order have a mean cosine of +0.18.", "In a classical Monte Carlo (UppASD) the cooled state orders at 31 K, against 177 K in mean field. That state isn't the collinear order that was calculated, but is nearly level with it and has no net moment either, so its temperatures are taken for the crystal's.", "With the same couplings, quantum spins that all had one S would have mean-field and Curie–Weiss temperatures (S + 1)/S times as large as these classical ones. But the model's moments differ in size, and if the real spins do too, no such factor holds.", "The remaining notes are on the crystal's structure and ground state.", "The crystal's relaxation moved far from the starting structure."]}, "run_times": {"this_property": ["r²SCAN+U single point, 10 runs (20 atoms, 36 k-points, spin-polarised): 13 to 32 s each on 16 vCPUs, summing to 3.3 min.", "r²SCAN+U single point, 14 runs (spin-polarised): from 16 s (10 atoms, 72 k-points) to 56 s (20 atoms, 36 k-points) on 4 vCPUs, summing to 7.8 min.", "UppASD, classical Heisenberg Monte Carlo temperature scan with the model's ground state (6 spins and 42 couplings per cell, supercells of some thousands of spins): 67 s on 16 vCPUs (AMD EPYC).", "Together these used 1.7 vCPU-hours."]}}